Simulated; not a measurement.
{"formula": "BaZn9Al4", "space_group": "I4/mcm", "property": "orbital make-up of the electronic states", "method": {"name": "r²SCAN, with Löwdin's projections of the states", "program": "our DFT code", "known_error": "In our tests on 61 crystals, our DFT code and VASP agreed within 0.05 eV on a centre and 1 point on a share nine times in ten, but another choice of orbitals often changes a share by 10 to 60% of itself, and typically moves a centre by 0.1 eV, or by 0.3 for an early metal's d and 0.7 for a metal's p."}, "notes": ["Our DFT code projects the states on free atoms' orbitals, made orthogonal by Löwdin's method, and our own script averages over energy, so counts and shares are approximate.", "A shell's centre is the mean energy of the middle 80% of its filled states, over all its element's atoms, and its marks are the means around their 10% and 90% points. Its count includes its share of the bonds, so a formally empty shell has one too.", "In our tests against measurement (in arXiv:1505.05245 and arXiv:2007.11150), r²SCAN put the d states of Zn and Cd 1.6 to 3.2 eV too high.", "Energies are from the Fermi level, and states are counted down to −17 eV. A shell may have gaps between its marks, so its centre is a mean and needn't be a level. Weight in a distant band can pull a mark far out, and the centre too.", "Densities of states are of both spins, and are converged to about 5%, except beside narrow peaks and in dips. Those at the Fermi level are averaged over about 0.1 eV, so beside a steep edge they take in its tail.", "The empty d shell of Ba is projected on for the shares, and not for the counts.", "The d shell of Ba is wide enough to take in part of the neighbours' states, so its weight at the Fermi level can be too high.", "These states are calculated without spin–orbit coupling, which would split Ba 5p."], "caution": "Some of these results are doubtful; see the notes after them.", "structure": {"cell": {"a": 8.812, "c": 12.27}, "sites": [["Ba", "4a", 0, 0, 0.25], ["Zn", "4d", 0, 0.5, 0], ["Zn", "16k", 0.0535, 0.201, 0], ["Zn", "16l", 0.1183, 0.6183, 0.3237], ["Al", "16l", 0.1788, 0.6788, 0.1199]], "relaxed_in": "r²SCAN", "starting_structure": "a calculated one from the Alexandria database"}, "values": {"filled_shells": {"Ba 5p": {"electrons_per_atom": 6.0, "centre_eV": -13.81, "lower_mark_eV": -13.9, "upper_mark_eV": -12.9}, "Zn 3d": {"electrons_per_atom": 10.0, "centre_eV": -8.12, "lower_mark_eV": -8.7, "upper_mark_eV": -7.6}, "Al 3p": {"electrons_per_atom": 3.2, "centre_eV": -3.93, "lower_mark_eV": -8.6, "upper_mark_eV": -1.1}}, "states_at_the_fermi_level_per_eV_per_atom": 0.26, "mean_states_per_eV_per_atom_in_ranges_from_the_fermi_level": {"−1.5 to 0 eV": 0.23, "−0.3 to 0 eV": 0.24, "0 to 0.3 eV": 0.29, "0 to 1.5 eV": 0.35}, "shares_at_the_fermi_level_percent": {"Al 3p": 29, "Ba 5d": 10, "Zn 3d": 3, "the rest": 58}, "states_at_the_fermi_level_per_eV_per_atom_of_its_element": {"Ba 5d": 0.36, "Zn 3d": 0.011, "Al 3p": 0.26}}, "ground_state": {"method": "r²SCAN", "program": "our DFT code", "energy_above_hull_meV_per_atom": 28, "magnetic_order": "none"}, "notes_on_the_results": {"notes": ["Within 1.5 eV of the Fermi level the density of states, per eV and atom and averaged over about 0.1 eV, is highest (0.38) at +0.75 eV. Within 1.5 eV of the Fermi level it is lowest (0.14) at −1.30 eV.", "The rest of the states lies in shells that aren't named, such as most elements' outer s, or in no orbital, as between the atoms. At the Fermi level it is so large that the named shells are a poor description. Most metals' empty p shells aren't projected on, so their neighbours' counts and shares take in part of that weight."]}, "run_times": {"this_property": ["Our DFT code, r²SCAN single point with density of states, 2 runs (28 atoms, 6×6×6 k-mesh, 11×11×11 k-mesh for the density of states): 69 to 71 s each on 16 vCPUs (AMD EPYC).", "Of these, the runs added for the analysis of the shells (methods run: r²SCAN) used 19 vCPU-minutes.", "Of these, the runs added for the analysis of the Fermi level (methods run: r²SCAN) used 18 vCPU-minutes.", "A calculation may also rest on runs that weren't added for it."]}}